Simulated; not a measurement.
{"series": "Ions by the loss of NCMe from M(CO)3(NCMe), in the gas", "what_changes": "the central atom, M", "about": "These values are gathered from the members' own records, and the series may have further members that aren't given here. A pair of members is compared in the methods that have both. The methods disagree on it if two put it in opposite orders, each by more than any stated margin, and it's otherwise too close to tell if one is within that margin. Signs are counted likewise. A percentage is null where the mean size is within the margin. Agreement between methods doesn't show that they're right.", "quantities": [{"quantity": "the threshold at 0 K of dissociative ionisation, in eV", "methods_and_checks": ["A threshold is the least energy that an electron has to bring for the parts at rest, with no barrier or resonance calculated, and a negative one means that the step gives out energy. Single points in PySCF, in a triple-zeta basis with diffuse functions (quadruple zeta for CCSD(T)), on ωB97X-D3(BJ) structures, with a shared spin–orbit shift and, unless the value is vertical, zero-point energy. A member may never have been made. Each ion has the lowest form that any start reached. Other isomers weren't searched for, and may lie lower. The check that follows covers only the members that are marked as within it. On 16 measured thresholds of dissociative ionisation (of halomethanes, three hydrides and three carbonyls), ωB97M-V is off by a mean of 0.25 eV (2.1%), which passes the limit of 3% that was set beforehand, as do its trends."], "members": [{"member": "e⁻ + Fe(CO)3(NCMe) → Fe(CO)3⁺ + MeCN + 2 e⁻", "note": "ωB97M-V lies 0.42 eV outside the other functionals' range for this value, so the main value is unsure. In smaller compounds of transition metals where it did so, CCSD(T) usually lay towards the others. In the reference determinant of B2GP-PLYP-D3(BJ), Fe(CO)3(NCMe) is a mixture of spins (⟨S²⟩ is 2.77, against 2.00 for a pure triplet), which makes B2GP-PLYP-D3(BJ) less sure.", "ωB97M-V": 7.79, "PBE0-D3(BJ)": 8.29, "r²SCAN-D4": 9.24, "B2GP-PLYP-D3(BJ)": 8.2}, {"member": "e⁻ + Ru(CO)3(NCMe) → Ru(CO)3⁺ + MeCN + 2 e⁻", "note": "ωB97M-V lies 0.43 eV outside the other functionals' range for this value, so the main value is unsure. In smaller compounds of transition metals where it did so, CCSD(T) usually lay towards the others.", "ωB97M-V": 8.5, "PBE0-D3(BJ)": 8.94, "r²SCAN-D4": 9.22, "B2GP-PLYP-D3(BJ)": 9.38}, {"member": "e⁻ + Ni(CO)3(NCMe) → Ni(CO)3⁺ + MeCN + 2 e⁻", "note": "ωB97M-V lies 0.37 eV outside the other functionals' range for this value, so the main value is unsure. In smaller compounds of transition metals where it did so, CCSD(T) usually lay towards the others. The double hybrid lies 1.23 eV outside the other functionals' range for this value. Either side may be wrong, as where one determinant describes a species badly.", "ωB97M-V": 8.08, "PBE0-D3(BJ)": 8.45, "r²SCAN-D4": 9.47, "B2GP-PLYP-D3(BJ)": 10.71}], "agreement": {"margin": 0.05, "all methods": {"on_each_member's_sign": {"agree": 3, "disagree": 0}, "on_each_pair's_order": {"agree": 1, "disagree": 1, "too_close_to_tell": 1}}, "PBE0-D3(BJ) against ωB97M-V": {"on_each_member's_sign": {"agree": 3, "disagree": 0}, "on_each_pair's_order": {"agree": 3, "disagree": 0}, "mean_difference": 0.437, "mean_absolute_difference_as_percent_of_the_mean_size": 5.4, "mean_absolute_difference_in_changes_between_members_as_percent_of_their_mean_size": 18.3}, "r²SCAN-D4 against ωB97M-V": {"on_each_member's_sign": {"agree": 3, "disagree": 0}, "on_each_pair's_order": {"agree": 1, "disagree": 1, "too_close_to_tell": 1}, "mean_difference": 1.19, "mean_absolute_difference_as_percent_of_the_mean_size": 14.6, "mean_absolute_difference_in_changes_between_members_as_percent_of_their_mean_size": 102.8}, "B2GP-PLYP-D3(BJ) against ωB97M-V": {"on_each_member's_sign": {"agree": 3, "disagree": 0}, "on_each_pair's_order": {"agree": 2, "disagree": 1}, "mean_difference": 1.31, "mean_absolute_difference_as_percent_of_the_mean_size": 16.1, "mean_absolute_difference_in_changes_between_members_as_percent_of_their_mean_size": 312.7}}}, {"quantity": "the threshold at 0 K of dissociative attachment, with the electron on what remains, in eV", "methods_and_checks": ["A threshold is the least energy that an electron has to bring for the parts at rest, with no barrier or resonance calculated, and a negative one means that the step gives out energy. Single points in PySCF, in a triple-zeta basis with diffuse functions (quadruple zeta for CCSD(T)), on ωB97X-D3(BJ) structures, with a shared spin–orbit shift and, unless the value is vertical, zero-point energy. A member may never have been made. Each ion has the lowest form that any start reached. Other isomers weren't searched for, and may lie lower. Thresholds of attachment aren't checked against measurements."], "members": [{"member": "e⁻ + Fe(CO)3(NCMe) → Fe(CO)3⁻ + MeCN", "note": "The methods disagree on the spin of Fe(CO)3⁻: the quartet is lower in B2GP-PLYP-D3(BJ), by up to 0.21 eV. The relaxed Fe(CO)3⁻ is taken as the doublet in every method. In the reference determinant of B2GP-PLYP-D3(BJ), Fe(CO)3(NCMe) is a mixture of spins (⟨S²⟩ is 2.77, against 2.00 for a pure triplet), which makes B2GP-PLYP-D3(BJ) less sure. Its own record has more doubts.", "ωB97M-V": -0.19, "PBE0-D3(BJ)": -0.34, "r²SCAN-D4": -0.51, "B2GP-PLYP-D3(BJ)": -0.59}, {"member": "e⁻ + Ru(CO)3(NCMe) → Ru(CO)3⁻ + MeCN", "ωB97M-V": -0.24, "PBE0-D3(BJ)": -0.35, "r²SCAN-D4": -0.47, "B2GP-PLYP-D3(BJ)": -0.41}, {"member": "e⁻ + Ni(CO)3(NCMe) → Ni(CO)3⁻ + MeCN", "note": "The double hybrid lies 0.63 eV outside the other functionals' range for this value. Either side may be wrong, as where one determinant describes a species badly. In the reference determinant of B2GP-PLYP-D3(BJ), Ni(CO)3⁻ is a mixture of spins (⟨S²⟩ is 0.99, against 0.75 for a pure doublet), which makes B2GP-PLYP-D3(BJ) less sure.", "ωB97M-V": -0.38, "PBE0-D3(BJ)": -0.6, "r²SCAN-D4": -0.65, "B2GP-PLYP-D3(BJ)": 0.26}], "agreement": {"margin": 0.05, "all methods": {"on_each_member's_sign": {"agree": 2, "disagree": 1}, "on_each_pair's_order": {"agree": 0, "disagree": 2, "too_close_to_tell": 1}}, "PBE0-D3(BJ) against ωB97M-V": {"on_each_member's_sign": {"agree": 3, "disagree": 0}, "on_each_pair's_order": {"agree": 2, "disagree": 0, "too_close_to_tell": 1}, "mean_difference": -0.16, "mean_absolute_difference_as_percent_of_the_mean_size": 59.3, "mean_absolute_difference_in_changes_between_members_as_percent_of_their_mean_size": 57.9}, "r²SCAN-D4 against ωB97M-V": {"on_each_member's_sign": {"agree": 3, "disagree": 0}, "on_each_pair's_order": {"agree": 2, "disagree": 0, "too_close_to_tell": 1}, "mean_difference": -0.273, "mean_absolute_difference_as_percent_of_the_mean_size": 101.2, "mean_absolute_difference_in_changes_between_members_as_percent_of_their_mean_size": 47.4}, "B2GP-PLYP-D3(BJ) against ωB97M-V": {"on_each_member's_sign": {"agree": 2, "disagree": 1}, "on_each_pair's_order": {"agree": 0, "disagree": 2, "too_close_to_tell": 1}, "mean_difference": 0.0233, "mean_absolute_difference_as_percent_of_the_mean_size": 149.4, "mean_absolute_difference_in_changes_between_members_as_percent_of_their_mean_size": 547.4}}}]}